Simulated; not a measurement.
{"formula": "HgCd7Te8", "space_group": "F-43m", "property": "point defect", "of": {"defect": "Mn on Cd's site", "site": ["Cd", "24g", 0.0003, 0.25, 0.25]}, "method": {"name": "HSE06 supercell at one k-point, with the atoms relaxed from where r²SCAN+rVV10 left them after a search in PBEsol, and corrected for its size, with r²SCAN+rVV10's changes of energy in a larger supercell of 128 atoms", "program": "VASP 6.6.1, with our DFT code for the band gap and the permittivities, and pydefect 0.10.1 for the correction", "known_error": "Twelve levels of V to Ni in five semiconductors, none an oxide or halide, lay 0.2 eV too near the valence band on average and up to 0.75; those tests had no larger supercell and no relaxation in the hybrid."}, "notes": ["Where Mn has a partly filled d or f shell, its levels are less sure, since its starting structures and spins come from semilocal functionals, and a hybrid too can misplace such a shell.", "Only the nearest neighbours are listed, so longer bonds may be left out. An element's sites are numbered in the order in which the structure lists them.", "The remaining notes are on the crystal's structure and ground state.", "Without spin–orbit coupling, a narrow gap in r²SCAN+rVV10 of a compound of Sb, Te, Hg or Tl can be too wide as well as too narrow.", "With spin–orbit coupling a gap in r²SCAN+rVV10 is usually too narrow, so it needn't be nearer the real one than the gap without."], "caution": "The crystal's structure or ground state is in some doubt; see the notes after the results.", "structure": {"cell": {"a": 13.037}, "sites": [["Hg", "4a", 0, 0, 0], ["Cd", "4b", 0.5, 0.5, 0.5], ["Cd", "24g", 0.0003, 0.25, 0.25], ["Te", "16e", 0.375, 0.375, 0.375], ["Te", "16e", 0.8747, 0.8747, 0.8747]], "relaxed_in": "r²SCAN+rVV10", "starting_structure": "an ordered model of a disordered alloy, made by putting other elements into a structure from the Materials Project or the Crystallography Open Database and relaxing it with the learned potential PET-OMat"}, "values": {"host_band_gap_eV": 1.28, "stable_charges": [0], "further_charges_may_be_stable": true, "transition_levels": []}, "ground_state": {"method": "r²SCAN+rVV10", "program": "our DFT code", "energy_above_hull_meV_per_atom": 2, "magnetic_order": "none"}, "notes_on_the_results": {"notes": ["Charges from +3 to −1 were calculated, in a supercell of 64 atoms whose images lie 13.0 Å apart. There, at one mean-value k-point, away from Γ, VASP relaxed 59 defect structures with PBEsol, and then, with r²SCAN+rVV10, the best at each charge that the defect held. A relaxation stops, often at its first step in the second functional, once it is predicted to gain under 4 meV more in the first or 8 meV in the second, and that gain is counted. One that runs out of steps may have up to 50 meV left. The size correction (after Kumagai and Oba) uses a static permittivity of 11.7. Each of two sites of Cd had its own search through the charges. The numbers here are for the site Cd2, on which the defect costs least in r²SCAN+rVV10, to within 0.05 eV, at a charge of 0.", "VASP then relaxed the perfect cell and seven of the defect's structures in HSE06, on the same lattice but without dispersion forces. The perfect cell's atoms moved by up to 0.01 Å, which gained 0.01 eV, and the defect's structures were given the same moves beforehand. The valence-band top is the perfect cell's highest level, moved by r²SCAN's step from its k-point to the true top, and the gap of 1.3 eV is HSE06's by our DFT code. These values leave out spin–orbit coupling, which narrows the ground state's gap by 0.25 eV.", "With r²SCAN+rVV10, VASP also relaxed the states that are stable or nearly so in a larger supercell, of 128 atoms whose images lie 18.4 Å apart, and corrected them likewise. That changed their energies by +0.01 eV at 0. HSE06 wasn't run in that cell, and its energies at those charges are given the same changes.", "The defect is neutral at every Fermi level, with no level found in the gap. No positive state was found to be stable in the gap. No negative state was found to be stable in the gap.", "Counting from the valence-band top, the study from r²SCAN+rVV10's energies, in the same gap, has no level in the gap.", "At a charge of 0, with five unpaired electrons and 98% of the atoms' spin on one Mn, it has 4 Te at 2.76 Å, where Cd had 4 Te at 2.82 Å.", "In HSE06 some of the charge is in a band at a charge of +3, +2 and +1, so those are left out.", "At a charge of +2 the run of a structure that isn't among the stable ones in r²SCAN didn't finish soundly, and is left out.", "The defect's own relaxation in HSE06 gained 0.01 eV at 0.", "The levels on the other site are only for information, and are from r²SCAN+rVV10's energies in the first supercell, counted from HSE06's valence-band top. On Cd1 it costs 0.01 eV more in mid-gap, and has no level in the gap.", "The remaining notes are on the crystal's structure and ground state.", "The ground state's band edges weren't searched for again with spin–orbit coupling, so its gap with that may be too wide."]}, "run_times": {"this_property": ["Our DFT code, r²SCAN single point, 2 runs (16 atoms): 5 s (16 k-points) and 16 s (4×4×4 k-mesh) on 4 vCPUs (AMD EPYC).", "Our DFT code, r²SCAN single point with band energies (16 atoms, 4×4×4 k-mesh, bands at 20 k-points): 15 s on 16 vCPUs (AMD EPYC).", "Our DFT code, r²SCAN single point with band energies, 2 runs (16 atoms, 4×4×4 k-mesh): 23 s (bands at 2 k-points) and 26 s (bands at 4 k-points) on 4 vCPUs (AMD EPYC).", "Our DFT code, HSE06 single point with band energies (16 atoms, 3×3×3 k-mesh, bands at 1 k-point): 93 s on 16 vCPUs (AMD EPYC).", "Our DFT code, r²SCAN DFPT Γ-point phonons, permittivity and Born charges with their ground state (16 atoms, 4×4×4 k-mesh, further k-points of its own for the field's response): 3.0 min on 16 vCPUs (AMD EPYC).", "pydefect, finite-size charge corrections, 71 runs: 2 to 4 s each on 4 vCPUs, summing to 2.7 min.", "Its runs, timed or not, include those on the perfect crystal, and the semilocal search for the defect's structures."]}}